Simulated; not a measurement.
{"formula": "TlBe2(BO3)F2", "space_group": "R32", "property": "band gap under pressure", "method": {"name": "r²SCAN, from cells of slightly less and more volume with the shape and atoms relaxed, at 0 K", "program": "dft", "known_error": "In our tests of r²SCAN on nine mostly stiff crystals without moments, the gap's dE/d ln V was on average 1.0 eV from the measured one and its dE/dP 7 meV per GPa, though a soft crystal's error per GPa can be many times that."}, "notes": ["The slopes leave out spin–orbit coupling, which can change them.", "The remaining notes are on the crystal's structure and ground state.", "The gap in r²SCAN is typically 20 to 30% too narrow, by our tests.", "With spin–orbit coupling a gap in r²SCAN is usually too narrow, so it needn't be nearer the real one than the gap without."], "caution": "Some of these results are doubtful; see the notes after them.", "structure": {"cell": {"a": 4.439, "c": 19.669}, "sites": [["Tl", "3a", 0, 0, 0], ["Be", "6c", 0, 0, 0.195], ["B", "3b", 0, 0, 0.5], ["O", "9e", 0.3088, 0, 0.5], ["F", "6c", 0, 0, 0.273]], "relaxed_in": "r²SCAN", "starting_structure": "a measured one from the Crystallography Open Database"}, "values": {"gap_slope_with_pressure_meV_per_GPa": -98.3, "gap_slope_with_log_volume_eV": 3.67, "least_direct_gap_slope_with_log_volume_eV": null, "hydrostatic_bulk_modulus_GPa": 37.3}, "ground_state": {"method": "r²SCAN", "program": "dft", "energy_above_hull_meV_per_atom": 0, "band_gap_eV": 4.78, "band_gap_with_spin_orbit_eV": 4.59, "magnetic_order": "none"}, "notes_on_the_results": {"notes": ["With 2% less and more volume (steps of 0.02 in ln V), and the shape and atoms relaxed, the pressure changes by +0.77 and −0.73 GPa, which is a bulk modulus of 37.3 GPa. Each 1% of volume changes a by 0.05% and c by 0.91%.", "The r²SCAN gap changes by −72 meV when squeezed and by +75 meV when stretched, so dE/d ln V is 3.67 eV and dE/dP is −98.3 meV per GPa.", "The least direct gap changes by +42 meV when squeezed and by −87 meV when stretched. Those make no single slope. The squeezed side alone gives a dE/d ln V of −2.12 eV and the stretched side −4.36, and neither counts as a result."]}, "run_times": {"this_property": ["r²SCAN relaxation in a fixed cell, 5 runs (9 atoms, 392 k-points): from 6 s (1 step) to 11 s (4 steps) on 16 vCPUs (AMD EPYC), summing to 41 s.", "r²SCAN single point with band energies, 3 runs (9 atoms, 108 k-points, bands at 42 k-points): 11 s each on 4 vCPUs (AMD EPYC), summing to 33 s.", "Together these used 13 vCPU-minutes."]}}